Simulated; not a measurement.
{"formula": "Li3SmTb2Te6", "space_group": "C2/m", "property": "effective masses", "method": {"name": "r²SCAN+rVV10 without spin–orbit coupling or phonons, as the bare bands' conductivity masses, averaged over each edge's carriers at 300 K", "program": "Our DFT code and BoltzTraP2 26.3.1", "known_error": "We have no test with 4f electrons in the core, and in our tests against HSE06 with spin–orbit coupling, r²SCAN's mean masses were 8% off for the electrons of 12 semiconductors and 13% off for the holes of nine, which were mostly too light."}, "notes": ["A carrier's mass is the harmonic mean over directions.", "The distance to the next band is the least at one k-point, among the states within 0.1 eV of the edge.", "Spin–orbit coupling on its heavy atoms can change the masses markedly.", "Real 4f levels, which are left out, can lie within the gap, and then take the place of a band edge.", "Coordinates of k are in the reciprocal axes of the conventional cell.", "The remaining notes are on the crystal's structure and ground state.", "Sm and Tb are calculated as trivalent, with their 4f electrons held in the core, so those moments and levels are left out. Their PAW files are pslibrary's, regenerated with an added f projector that was set by agreement with VASP.", "Sm's empty 4f level may really lie below the conduction band, and narrow the gap.", "Without spin–orbit coupling, a narrow gap in r²SCAN+rVV10 of a compound of Sb, Te, Hg or Tl can be too wide as well as too narrow.", "With spin–orbit coupling a gap in r²SCAN+rVV10 is usually too narrow, so it needn't be nearer the real one than the gap without.", "The ground state's values with spin–orbit coupling are our DFT code's without it, plus the changes that VASP finds in r²SCAN, since our DFT code can't add it with our PAW files that hold 4f electrons in the core."], "caution": "Some of these results are doubtful; see the notes after them.", "structure": {"cell": {"a": 7.535, "b": 13.046, "c": 7.46, "beta": 109.64}, "sites": [["Li", "2a", 0, 0, 0], ["Li", "4g", 0, 0.3339, 0], ["Sm", "2d", 0, 0.5, 0.5], ["Tb", "4h", 0, 0.1667, 0.5], ["Te", "4i", 0.2486, 0, 0.7573], ["Te", "8j", 0.2459, 0.1685, 0.2432]], "relaxed_in": "r²SCAN+rVV10", "starting_structure": "a calculated one from the Alexandria database"}, "values": {"electron_mass_mₑ": 0.39, "electron_masses_by_direction_mₑ": {"along b": 0.36, "along a": 0.36, "normal to the ab plane": 0.46}, "electron_density_of_states_mass_mₑ": 1.0, "effective_density_of_conduction_states_at_300_K_per_cm3": 2.6e+19, "conduction_bottom_at": "zone-boundary point k = (0, 1, 0)", "distance_to_the_next_conduction_band_eV": 0.5, "hole_mass_mₑ": 0.55, "hole_masses_by_direction_mₑ": {"normal to the ab plane": 0.26, "along b": 1.3, "along a": 1.3}, "hole_density_of_states_mass_mₑ": 1.3, "effective_density_of_valence_states_at_300_K_per_cm3": 3.7e+19, "valence_top_at": "Γ", "distance_to_the_next_valence_band_eV": 0.0}, "ground_state": {"method": "r²SCAN+rVV10", "program": "our DFT code", "energy_above_hull_meV_per_atom": 0, "magnetic_order_without_4f_moments": "none"}, "notes_on_the_results": {"notes": ["HSE06 puts the conduction bottom at zone-boundary point k = (0.5, 0.5, −0.5), so the electrons' masses may differ from these.", "The remaining notes are on the crystal's structure and ground state.", "The ground state's band edges weren't searched for again with spin–orbit coupling, so its gap with that may be too wide."]}, "run_times": {"this_property": ["Our DFT code, r²SCAN+rVV10 single point with band energies, 6 runs (12 atoms, 3×3×3 k-mesh): from 7 s (bands at 88 k-points) to 36 s (bands at 320 k-points) on 16 vCPUs, summing to 2.1 min.", "BoltzTraP2, band interpolation and Boltzmann transport (12 atoms, 5 bands, 663 irreducible k-points): 29 s on 4 vCPUs (Intel Xeon).", "Together these used 35 vCPU-minutes."]}}